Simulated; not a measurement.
{"formula": "Cs2Rb2IrO4", "space_group": "C2/m", "property": "band gap", "method": {"name": "HSE06, without phonons or spin–orbit coupling", "program": "dft", "known_error": "In our one test on a magnet of a 4d or 5d metal HSE06's gap was about 2 eV wider than the measured one, and in 44 magnetic insulators of 3d metals it missed by 0.7 eV on average."}, "notes": ["Whether the gap is direct is judged in the zone of the magnetic cell, which is twice as large as the crystal's primitive cell and folds its bands.", "Spin–orbit coupling, which is left out, may change this gap.", "The remaining notes are on the crystal's structure and ground state.", "The magnetic orders were compared without spin–orbit coupling, which is strong on Ir, and can change which is lowest.", "r²SCAN can choose the wrong magnetic order, or give one to a crystal that really has none."], "values": {"band_gap_eV": 2.35, "gap_type": "indirect, but nearly direct", "least_direct_gap_eV": 2.38, "band_gap_with_spin_orbit_eV": null}, "structure": {"cell": {"a": 10.308, "b": 6.642, "c": 6.39, "beta": 109.43}, "sites": [["Cs", "4i", 0.3867, 0, 0.1709], ["Rb", "4i", 0.1931, 0, 0.5907], ["Ir", "2a", 0, 0, 0], ["O", "8j", 0.1109, 0.2038, 0.1891]], "relaxed_in": "r²SCAN", "starting_structure": "a calculated one, made by putting other elements into a structure from the Materials Project or the Crystallography Open Database and relaxing it with the learned potential PET-OMat"}, "ground_state": {"method": "r²SCAN", "program": "dft", "energy_above_hull_meV_per_atom": 0, "band_gap_eV": 1.05, "band_gap_with_spin_orbit_eV": 0.93, "magnetic_order": "antiferromagnetic"}, "notes_on_the_results": {"notes": ["HSE06 with spin–orbit coupling isn't set up here for magnets. The change that the coupling makes in r²SCAN would leave a gap of 2.23 eV, but what it does to this partly filled shell there needn't hold in HSE06."]}, "run_times": {"this_property": ["HSE06 single point with band energies (18 atoms, 24 k-points, bands at 5 k-points, spin-polarised): 60 s on 16 vCPUs (Intel Xeon)."]}}